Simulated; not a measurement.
{"formula": "C26H20N2O2S4", "space_group": "P-1", "property": "Bader charges", "method": {"name": "r²SCAN+rVV10, with Bader's analysis of the density", "program": "our DFT code", "known_error": "In our tests on over 100 crystals, our DFT code's and VASP's mean charges of an element differed by 0.01 e in the median, and by about 0.3 e at most, in perchlorates, where our DFT code's match a calculation with all the electrons."}, "notes": ["Sites are numbered by element in the order of the structure's list, and are given only where an element's atoms differ by 0.05 e or more.", "A Bader charge is not an oxidation state: in a salt it's usually smaller, and in an alloy it also counts how the atoms share the space.", "Our own script averages the atoms' charges, and gives any maximum of the density on a bond between two like atoms of a non-metal or metalloid to those atoms."], "caution": "The crystal's structure or ground state is in some doubt; see the notes after the results.", "structure": {"cell": {"a": 7.295, "b": 7.726, "c": 10.556, "alpha": 70.79, "beta": 77.54, "gamma": 91.35}, "sites": [["C", "2i", 0.0047, 0.4726, 0.0679], ["C", "2i", 0.0622, 0.8827, 0.2409], ["C", "2i", 0.0764, 0.3507, 0.3015], ["C", "2i", 0.0791, 0.9814, 0.9561], ["C", "2i", 0.0893, 0.0305, 0.8123], ["C", "2i", 0.1417, 0.5072, 0.8209], ["C", "2i", 0.2143, 0.847, 0.1565], ["C", "2i", 0.2104, 0.563, 0.5682], ["C", "2i", 0.2283, 0.8955, 0.0116], ["C", "2i", 0.2469, -0.0076, 0.7273], ["C", "2i", 0.3732, 0.7138, 0.5003], ["C", "2i", 0.3839, 0.8615, 0.9225], ["C", "2i", 0.3924, 0.9089, 0.7825], ["H", "2i", 0.0521, 0.847, 0.3508], ["H", "2i", 0.1157, 0.5723, 0.5001], ["H", "2i", 0.2543, 0.0318, 0.6176], ["H", "2i", 0.2597, 0.4263, 0.5937], ["H", "2i", 0.3215, 0.8496, 0.4742], ["H", "2i", 0.3297, 0.7827, 0.1975], ["H", "2i", 0.4506, 0.698, 0.4046], ["H", "2i", 0.4709, 0.7063, 0.5664], ["H", "2i", 0.4985, 0.7974, 0.9643], ["H", "2i", 0.5143, 0.88, 0.7159], ["O", "2i", 0.1399, 0.2812, 0.4016], ["N", "2i", 0.0944, 0.5744, 0.6964], ["S", "2i", 0.1932, 0.3712, 0.1296], ["S", "2i", 0.3399, 0.4154, 0.8401]], "relaxed_in": "r²SCAN+rVV10", "starting_structure": "a measured one from the Crystallography Open Database"}, "values": {"mean_charges_e": {"C": 0.11, "H": 0.05, "O": -1.2, "N": -1.29, "S": 0.27}, "charges_of_unlike_sites_e": {"C1": -0.12, "C2": -0.05, "C3": 1.38, "C4": -0.02, "C5": -0.01, "C6": 0.13, "C7": -0.05, "C8": 0.34, "C9": -0.01, "C10": -0.05, "C11": -0.02, "C12": -0.04, "C13": -0.04, "H1": 0.06, "H2": 0.06, "H3": 0.06, "H4": 0.07, "H5": 0.01, "H6": 0.05, "H7": 0.04, "H8": 0.04, "H9": 0.06, "H10": 0.05, "S1": 0.32, "S2": 0.23}, "mean_basin_volumes_Å3": {"C": 9.6, "H": 6.5, "O": 20.1, "N": 10.8, "S": 25.3}}, "ground_state": {"method": "r²SCAN+rVV10", "program": "our DFT code", "energy_above_hull_meV_per_atom": 166, "magnetic_order": "none"}, "notes_on_the_results": {"notes": ["The remaining notes are on the crystal's structure and ground state.", "Its volume ends 7% smaller than in the measured structure from which it began. The calculation leaves out thermal and zero-point expansion.", "In our tests on crystals of molecules, so narrow a gap in r²SCAN+rVV10 was typically 25 to 40% narrower than HSE06's, which may itself be too narrow."]}, "run_times": {"this_property": ["Our DFT code, r²SCAN+rVV10 single point with Bader charges (54 atoms, 84 k-points): 33 s on 16 vCPUs (AMD EPYC)."]}}